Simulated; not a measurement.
{"formula": "InCrSe3", "space_group": "Pnma", "property": "infrared spectrum", "method": {"name": "r²SCAN+rVV10, from the harmonic vibrations at Γ and the Born charges, with those charges from Berry phases, and with the electronic permittivity in PBEsol+U (U = 2.8 eV on Cr)", "program": "dft", "known_error": "In our tests of r²SCAN on 200 measured infrared and Raman lines of 41 crystals, half of the frequencies were within 1.6% and nine in ten within 7%, soft ones worst, but no intensity was compared with a measurement; none of those tests was on a magnet."}, "notes": ["By symmetry, the optical modes are 10Ag + 5B1g + 10B2g + 5B3g, seen in Raman spectra alone; 9B1u + 4B2u + 9B3u, seen in infrared spectra alone; and 5Au, seen in neither.", "Only a few kinds of bond are examined in naming a mode's motion, so it may also stretch others.", "The lines are at their harmonic, transverse frequencies. Stability away from Γ wasn't calculated. Intensities are areas, averaged over directions and for a mole of the formula as it's written. A relative one has the largest as 100, and is null where symmetry forbids the line. Brackets give the direction of the field that is absorbed. Only the main shares of the kinetic energy are given.", "The remaining notes are on the crystal's structure and ground state.", "Without a U, the gap in r²SCAN+rVV10 of a compound with moments on an open d shell can be several times too narrow.", "r²SCAN+rVV10 can choose the wrong magnetic order, or give one to a crystal that really has none."], "caution": "Some of these results are doubtful; see the notes after them.", "structure": {"cell": {"a": 10.581, "b": 3.862, "c": 12.696}, "sites": [["In", "4c", 0.2238, 0.25, 0.1985], ["Cr", "4c", 0.4099, 0.25, 0.8911], ["Se", "4c", 0.2514, 0.25, 0.4004], ["Se", "4c", 0.4359, 0.25, 0.6861], ["Se", "4c", 0.4304, 0.25, 0.0911]], "relaxed_in": "r²SCAN+rVV10", "starting_structure": "a calculated one from the Alexandria database"}, "values": {"infrared_active_lines": 22, "strongest_line_cm-1": 240, "its_intensity_km_per_mol": 265, "total_intensity_km_per_mol": 726, "highest_polar_longitudinal_frequency_cm-1": 280, "lines": [{"frequency_cm-1": 21, "symmetry": "Ag", "relative_intensity": null, "raman_active": true, "kinetic_energy": "Se 49%, In 46%"}, {"frequency_cm-1": 29, "symmetry": "Au", "relative_intensity": null, "raman_active": false, "kinetic_energy": "Se 55%, In 31%"}, {"frequency_cm-1": 41, "symmetry": "B1g", "relative_intensity": null, "raman_active": true, "kinetic_energy": "In 52%, Se 44%"}, {"frequency_cm-1": 42, "symmetry": "B3u (∥ a)", "relative_intensity": 0, "raman_active": false, "kinetic_energy": "Se 50%, In 42%"}, {"frequency_cm-1": 42, "symmetry": "B3g", "relative_intensity": null, "raman_active": true, "kinetic_energy": "In 56%, Se 40%"}, {"frequency_cm-1": 45, "symmetry": "B2g", "relative_intensity": null, "raman_active": true, "kinetic_energy": "In 53%, Se 45%"}, {"frequency_cm-1": 47, "symmetry": "B1u (∥ c)", "relative_intensity": 0, "raman_active": false, "kinetic_energy": "Se 54%, In 41%"}, {"frequency_cm-1": 63, "symmetry": "Au", "relative_intensity": null, "raman_active": false, "kinetic_energy": "Se 56%, In 34%"}, {"frequency_cm-1": 72, "symmetry": "Ag", "relative_intensity": null, "raman_active": true, "kinetic_energy": "Se 50%, In 43%"}, {"frequency_cm-1": 72, "symmetry": "B2u (∥ b)", "relative_intensity": 5, "raman_active": false, "kinetic_energy": "Se 52%, In 38%"}, {"frequency_cm-1": 77, "symmetry": "B1u (∥ c)", "relative_intensity": 0, "raman_active": false, "kinetic_energy": "Se 70%, Cr 18%"}, {"frequency_cm-1": 77, "symmetry": "B2g", "relative_intensity": null, "raman_active": true, "kinetic_energy": "Se 68%, In 20%"}, {"frequency_cm-1": 82, "symmetry": "B3u (∥ a)", "relative_intensity": 1, "raman_active": false, "kinetic_energy": "Se 75%"}, {"frequency_cm-1": 86, "symmetry": "B1g", "relative_intensity": null, "raman_active": true, "kinetic_energy": "Se 69%, Cr 16%"}, {"frequency_cm-1": 87, "symmetry": "B3g", "relative_intensity": null, "raman_active": true, "kinetic_energy": "Se 74%, Cr 16%"}, {"frequency_cm-1": 100, "symmetry": "Ag", "relative_intensity": null, "raman_active": true, "kinetic_energy": "Se 77%"}, {"frequency_cm-1": 105, "symmetry": "B2g", "relative_intensity": null, "raman_active": true, "kinetic_energy": "Se 64%, In 25%"}, {"frequency_cm-1": 115, "symmetry": "B1u (∥ c)", "relative_intensity": 17, "raman_active": false, "kinetic_energy": "Se 68%, In 30%"}, {"frequency_cm-1": 116, "symmetry": "B3u (∥ a)", "relative_intensity": 6, "raman_active": false, "kinetic_energy": "Se 65%, In 29%"}, {"frequency_cm-1": 121, "symmetry": "B2g", "relative_intensity": null, "raman_active": true, "kinetic_energy": "Se 83%"}, {"frequency_cm-1": 127, "symmetry": "Ag", "relative_intensity": null, "raman_active": true, "kinetic_energy": "Se 75%, In 21%"}, {"frequency_cm-1": 134, "symmetry": "B2u (∥ b)", "relative_intensity": 3, "raman_active": false, "kinetic_energy": "Se 98%"}, {"frequency_cm-1": 136, "symmetry": "Au", "relative_intensity": null, "raman_active": false, "kinetic_energy": "Se 98%"}, {"frequency_cm-1": 138, "symmetry": "B1g", "relative_intensity": null, "raman_active": true, "kinetic_energy": "Se 96%"}, {"frequency_cm-1": 140, "symmetry": "B3g", "relative_intensity": null, "raman_active": true, "kinetic_energy": "Se 97%"}, {"frequency_cm-1": 147, "symmetry": "Ag", "relative_intensity": null, "raman_active": true, "kinetic_energy": "Se 84%"}, {"frequency_cm-1": 150, "symmetry": "B1u (∥ c)", "relative_intensity": 0, "raman_active": false, "kinetic_energy": "Se 86%"}, {"frequency_cm-1": 152, "symmetry": "B3u (∥ a)", "relative_intensity": 10, "raman_active": false, "kinetic_energy": "Se 90%"}, {"frequency_cm-1": 153, "symmetry": "B2g", "relative_intensity": null, "raman_active": true, "kinetic_energy": "Se 89%"}, {"frequency_cm-1": 186, "symmetry": "B1u (∥ c)", "relative_intensity": 2, "raman_active": false, "kinetic_energy": "Se 82%"}, {"frequency_cm-1": 188, "symmetry": "B3u (∥ a)", "relative_intensity": 0, "raman_active": false, "kinetic_energy": "Se 89%"}, {"frequency_cm-1": 195, "symmetry": "Ag", "relative_intensity": null, "raman_active": true, "kinetic_energy": "Se 85%", "motion": "stretches In–Se"}, {"frequency_cm-1": 200, "symmetry": "B3u (∥ a)", "relative_intensity": 0, "raman_active": false, "kinetic_energy": "Se 57%, In 33%", "motion": "stretches In–Se"}, {"frequency_cm-1": 200, "symmetry": "B2g", "relative_intensity": null, "raman_active": true, "kinetic_energy": "Se 57%, In 24%, Cr 19%", "motion": "stretches In–Se and Cr–Se"}, {"frequency_cm-1": 205, "symmetry": "Au", "relative_intensity": null, "raman_active": false, "kinetic_energy": "Se 64%, In 34%", "motion": "stretches In–Se"}, {"frequency_cm-1": 205, "symmetry": "B2g", "relative_intensity": null, "raman_active": true, "kinetic_energy": "Se 83%"}, {"frequency_cm-1": 205, "symmetry": "B3g", "relative_intensity": null, "raman_active": true, "kinetic_energy": "Se 64%, In 34%", "motion": "stretches In–Se"}, {"frequency_cm-1": 206, "symmetry": "B2u (∥ b)", "relative_intensity": 27, "raman_active": false, "kinetic_energy": "Se 67%, In 33%", "motion": "stretches In–Se"}, {"frequency_cm-1": 206, "symmetry": "Ag", "relative_intensity": null, "raman_active": true, "kinetic_energy": "Se 67%, In 19%", "motion": "stretches In–Se and Cr–Se"}, {"frequency_cm-1": 206, "symmetry": "B1u (∥ c)", "relative_intensity": 1, "raman_active": false, "kinetic_energy": "Se 73%, In 22%", "motion": "stretches In–Se"}, {"frequency_cm-1": 206, "symmetry": "B1g", "relative_intensity": null, "raman_active": true, "kinetic_energy": "Se 67%, In 33%", "motion": "stretches In–Se"}, {"frequency_cm-1": 229, "symmetry": "B1g", "relative_intensity": null, "raman_active": true, "kinetic_energy": "Cr 76%, Se 24%", "motion": "stretches Cr–Se"}, {"frequency_cm-1": 230, "symmetry": "B3g", "relative_intensity": null, "raman_active": true, "kinetic_energy": "Cr 75%, Se 25%", "motion": "stretches Cr–Se"}, {"frequency_cm-1": 233, "symmetry": "B3u (∥ a)", "relative_intensity": 29, "raman_active": false, "kinetic_energy": "Se 56%, In 36%", "motion": "stretches In–Se"}, {"frequency_cm-1": 235, "symmetry": "B1u (∥ c)", "relative_intensity": 32, "raman_active": false, "kinetic_energy": "Se 50%, In 39%", "motion": "stretches In–Se"}, {"frequency_cm-1": 240, "symmetry": "B2u (∥ b)", "relative_intensity": 100, "raman_active": false, "kinetic_energy": "Cr 75%, Se 24%", "motion": "stretches Cr–Se"}, {"frequency_cm-1": 241, "symmetry": "Au", "relative_intensity": null, "raman_active": false, "kinetic_energy": "Cr 74%, Se 26%", "motion": "stretches Cr–Se"}, {"frequency_cm-1": 244, "symmetry": "Ag", "relative_intensity": null, "raman_active": true, "kinetic_energy": "Se 52%, Cr 36%", "motion": "stretches Cr–Se and In–Se"}, {"frequency_cm-1": 248, "symmetry": "B2g", "relative_intensity": null, "raman_active": true, "kinetic_energy": "Se 40%, Cr 32%, In 28%", "motion": "stretches In–Se"}, {"frequency_cm-1": 252, "symmetry": "Ag", "relative_intensity": null, "raman_active": true, "kinetic_energy": "Se 43%, In 32%, Cr 25%", "motion": "stretches In–Se"}, {"frequency_cm-1": 256, "symmetry": "B2g", "relative_intensity": null, "raman_active": true, "kinetic_energy": "Cr 43%, Se 39%, In 18%", "motion": "stretches Cr–Se and In–Se"}, {"frequency_cm-1": 261, "symmetry": "Ag", "relative_intensity": null, "raman_active": true, "kinetic_energy": "Cr 80%, Se 19%", "motion": "stretches Cr–Se"}, {"frequency_cm-1": 265, "symmetry": "B3u (∥ a)", "relative_intensity": 3, "raman_active": false, "kinetic_energy": "Cr 73%, Se 23%", "motion": "stretches Cr–Se"}, {"frequency_cm-1": 265, "symmetry": "B1u (∥ c)", "relative_intensity": 12, "raman_active": false, "kinetic_energy": "Cr 68%, Se 25%", "motion": "stretches Cr–Se"}, {"frequency_cm-1": 268, "symmetry": "B2g", "relative_intensity": null, "raman_active": true, "kinetic_energy": "Cr 61%, Se 31%", "motion": "stretches Cr–Se"}, {"frequency_cm-1": 275, "symmetry": "B1u (∥ c)", "relative_intensity": 12, "raman_active": false, "kinetic_energy": "Cr 61%, Se 35%", "motion": "stretches Cr–Se"}, {"frequency_cm-1": 277, "symmetry": "B3u (∥ a)", "relative_intensity": 11, "raman_active": false, "kinetic_energy": "Cr 56%, Se 36%", "motion": "stretches Cr–Se"}]}, "ground_state": {"method": "r²SCAN+rVV10", "program": "dft", "energy_above_hull_meV_per_atom": 31, "magnetic_order": "antiferromagnetic"}, "notes_on_the_results": {"notes": ["HSE06 gave no electronic permittivity. The response to a field didn't converge with the k-points of our usual mesh, and no finer one was run. So PBEsol stood in for HSE06, with a U of 2.8 eV on Cr. In our tests PBEsol+U's value was 8 to 34% above HSE06's in seven magnets, and 81% in one with a narrow gap, so it doesn't compare well with another crystal's in HSE06.", "The Born charges, as means over directions and each element's atoms, are 2.62 for In, 1.79 for Cr and −1.47 for Se. A line's dipole needn't follow from the mean Born charges, since their principal values run from 0.98 to 4.16 for In, from 0.53 to 2.94 for Cr and from −2.08 to −0.64 for Se."]}, "run_times": {"this_property": ["r²SCAN+rVV10 finite-difference Γ-point phonons with their ground state (20 atoms, 60 k-points, spin-polarised): 30 min on 16 vCPUs (Intel Xeon).", "r²SCAN+rVV10 single point with Berry-phase polarisation, 21 runs (20 atoms, 120 k-points, spin-polarised): 50 s to 3.2 min each on 16 vCPUs (Intel Xeon), summing to 42 min.", "HSE06 single point (20 atoms, 20 k-points, spin-polarised): 1.8 min on 16 vCPUs (Intel Xeon).", "HSE06 DFPT permittivity and Born charges with their ground state (20 atoms, 20 k-points, spin-polarised): 2.0 h on 32 vCPUs (Intel Xeon).", "PBEsol+U single point (20 atoms, 20 k-points, spin-polarised): 22 s on 4 vCPUs (AMD EPYC).", "PBEsol+U single point (20 atoms, 84 k-points, spin-polarised): 25 s on 16 vCPUs (Intel Xeon).", "PBEsol+U single point with band energies, 4 runs (20 atoms, 84 k-points, spin-polarised): from 38 s (bands at 6 k-points) to 89 s (bands at 97 k-points) on 16 vCPUs (Intel Xeon), summing to 4.8 min.", "PBEsol+U DFPT permittivity and Born charges with their ground state (20 atoms, 60 k-points, further k-points of its own for the field's response, spin-polarised): 18 min on 16 vCPUs (Intel Xeon).", "Together these used 90 vCPU-hours."]}}